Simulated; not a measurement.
{"formula": "CuHg2AlTe4", "space_group": "Pmn2_1", "property": "surface energy and band edges", "of": {"face": "(1 1 0)", "termination": "Al, with Te at 0.12 Å beneath it as cut"}, "method": {"name": "r²SCAN+rVV10 on a slab, with HSE06 for the band edges that are marked so", "program": "dft", "known_error": "In our tests on ten faces, ionisation energies were on average 0.4 eV off in HSE06 and 0.8 in r²SCAN, and up to 1.1 and 1.7 too low (MgO), and seven faces' affinities 0.3 and 0.4 eV off on average, and up to 0.9 and 1.2; the surface energy is untested."}, "notes": ["The cut breaks 4.7 Hg–Te (2.82 to 2.83 Å) and 2.4 Al–Te (2.64 Å) bonds per nm², for the two new faces together.", "The slab is bare and stoichiometric. A learned potential (PET-OMat) chose its cut and starting positions, from which r²SCAN+rVV10 relaxed it, with its middle held. A reconstruction may have been missed.", "The remaining notes are on the crystal's structure and ground state.", "The ground state's two gaps alone don't show whether spin–orbit coupling has inverted the bands.", "r²SCAN+rVV10 puts Cu's and Ag's filled d levels too high, so such a compound's gap is typically 0.6 to 1.1 eV too narrow, and can close.", "With spin–orbit coupling a gap in r²SCAN+rVV10 is usually too narrow, unless the bands are inverted, so it needn't be nearer the real one than the gap without."], "caution": "Some of these results are doubtful; see the notes after them.", "values": {"surface_energy_J_per_m2": 0.36, "ionisation_energy_eV": 4.89, "electron_affinity_eV": 4.37, "ionisation_energy_hse06_eV": 5.19, "electron_affinity_hse06_eV": 4.18, "gap_at_face_eV": 0.52, "tensile_surface_stress_averaged_over_directions_N_per_m": 0.4, "outer_atoms_move_out_from_slab_middle_A": {"Al": -0.79}}, "structure": {"cell": {"a": 8.758, "b": 7.67, "c": 7.291}, "sites": [["Cu", "2a", 0, 0.1577, 0], ["Hg", "4b", 0.2475, 0.3282, 0.4918], ["Al", "2a", 0, 0.8324, 0.4999], ["Te", "2a", 0, 0.1446, 0.6475], ["Te", "2a", 0, 0.8524, 0.1398], ["Te", "4b", 0.244, 0.3191, 0.1053]], "relaxed_in": "r²SCAN+rVV10", "starting_structure": "a calculated one from the Alexandria database", "slab": {"atoms": 48, "thickness_A": 17.3, "surface_cell": {"a": 7.29, "b": 11.64, "gamma": 90.0}}}, "ground_state": {"method": "r²SCAN+rVV10", "program": "dft", "energy_above_hull_meV_per_atom": 7, "magnetic_order": "none"}, "notes_on_the_results": {"notes": ["The values leave out spin–orbit coupling, which takes the crystal's gap from 0.52 to 0.33 eV, and can move both band edges. If it inverts the bands, the real face may have states that cross the gap.", "Another cut of this face gives 0.27 J/m²."]}, "run_times": {"this_property": ["The learned potential PET-OMat, first guess at the structure, which DFT may not use (16 atoms): 9 s on 4 vCPUs (AMD EPYC).", "The learned potential PET-OMat, screening and relaxations of candidate slabs, 3 runs (at most 128 atoms): from 40 s (1 face) to 8.5 min (13 faces) on 16 vCPUs (AMD EPYC), summing to 10 min.", "r²SCAN+rVV10 relaxation in a fixed cell, 3 runs (32 atoms, cell with vacuum, 5 steps): from 99 s (12 k-points) to 7.9 min (8 k-points) on 4 vCPUs, summing to 14 min.", "r²SCAN+rVV10 relaxation in a fixed cell, 5 runs (cell with vacuum): from 51 s (32 atoms, 12 k-points, 6 steps) to 95 s (48 atoms, 8 k-points, 6 steps) on 16 vCPUs (AMD EPYC), summing to 6.0 min.", "r²SCAN+rVV10 single point, 7 runs: from 38 s (16 atoms, 72 k-points) to 1.8 min (32 atoms, 12 k-points, cell with vacuum) on 4 vCPUs, summing to 7.4 min.", "r²SCAN+rVV10 single point, 9 runs (cell with vacuum): from 16 s (32 atoms, 6 k-points) to 75 s (48 atoms, 16 k-points) on 16 vCPUs, summing to 6.7 min.", "r²SCAN+rVV10 single point with band energies, 4 runs (48 atoms, cell with vacuum): from 1.7 min (12 k-points, bands at 14 k-points) to 2.5 min (16 k-points, bands at 20 k-points) on 16 vCPUs (AMD EPYC), summing to 7.8 min.", "r²SCAN+rVV10 single point with band energies, 2 runs (16 atoms, bands at 1 k-point): 30 s (36 k-points) and 35 s (54 k-points) on 4 vCPUs (AMD EPYC).", "HSE06 single point with band energies (16 atoms, 36 k-points, bands at 1 k-point): 33 s on 32 vCPUs (AMD EPYC).", "HSE06 single point (16 atoms, 36 k-points): 2.7 min on 32 vCPUs (AMD EPYC).", "HSE06 single point, 4 runs (32 atoms, cell with vacuum): from 98 s to 3.2 min (both of those: 6 k-points) on 16 vCPUs (AMD EPYC), summing to 9.8 min.", "Together these used 14 vCPU-hours.", "These runs were for 4 cuts of its faces together."]}}